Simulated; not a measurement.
{"formula": "Ba6TeS4", "space_group": "Cmcm", "property": "band gap", "method": {"name": "HSE06, without phonons or spin–orbit coupling", "program": "dft", "known_error": "In our tests HSE06 left no gap in two magnets that are measured to have one of about 1 eV or more."}, "notes": ["The calculation keeps the crystal's symmetry, so it could miss a gap that needs orbitals or charges to order, or atoms to pair.", "The remaining notes are on the crystal's structure and ground state.", "r²SCAN+rVV10 can give a metal moments that are too large, or that the real one lacks, and can choose the wrong order."], "caution": "The crystal's structure or ground state is in some doubt; see the notes after the results.", "values": {"band_gap_eV": 0.0}, "structure": {"cell": {"a": 4.584, "b": 14.912, "c": 23.116}, "sites": [["Ba", "4a", 0, 0, 0], ["Ba", "4c", 0, 0.1648, 0.25], ["Ba", "8f", 0, 0.2733, 0.5808], ["Ba", "8f", 0, 0.4606, 0.1589], ["Te", "4c", 0, 0.8418, 0.25], ["S", "8f", 0, 0.0929, 0.1236], ["S", "8f", 0, 0.3623, 0.0416]], "relaxed_in": "r²SCAN+rVV10", "starting_structure": "a calculated one from the Alexandria database"}, "ground_state": {"method": "r²SCAN+rVV10", "program": "dft", "energy_above_hull_meV_per_atom": 39, "band_gap_eV": 0.0, "band_gap_with_spin_orbit_eV": 0.0, "magnetic_order": "ferromagnetic", "kind_of_order_is_decided_in_this_method": false}, "notes_on_the_results": {"notes": ["Neither spin has a gap at the Fermi level in HSE06.", "The remaining notes are on the crystal's structure and ground state.", "The magnetic order is undecided, since no order with opposed spins was tried."]}, "run_times": {"this_property": ["HSE06 single point with band energies (22 atoms, 15 k-points, bands at 10 k-points, spin-polarised): 11 min on 32 vCPUs (AMD EPYC)."]}}